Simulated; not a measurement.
{"formula": "YVO4", "space_group": "I4_1/a", "property": "large polarons", "method": {"name": "r²SCAN, by Fröhlich's model and Feynman's solution of it, from the band masses, the Born charges and the vibrations at Γ", "program": "dft", "known_error": "In our tests on six simple semiconductors and halides, the electrons' coupling lay within 20% of the value that follows from measurements in five (listed by Devreese, arXiv:cond-mat/0004497) and was half of it in CuCl (whose measured phonon we took from memory), and holes, edges of d or f bands and compounds of Pb, Bi or Po weren't tested."}, "notes": ["Masses are in electron masses, at the polar phonons' energy from each band edge, and α is the Fröhlich coupling. The model leaves out short-range forces, which can trap a carrier whatever its α.", "Here k is in the reciprocal vectors of the cell that is given.", "The remaining notes are on the crystal's structure and ground state.", "A real form can lie above another if it is made at high pressure or temperature. DFT can also misrank two forms, as r²SCAN puts rutile above anatase, and hcp Co above bcc.", "In our tests on thirteen oxides of pentavalent V, the gap in r²SCAN was from 13% narrower than the measured one to 30% wider, and more often wider."], "values": {"electron_frohlich_coupling": 4.44, "electron_polaron_binding_meV": 318, "electron_polaron_mass_m_e": 15, "hole_frohlich_coupling": 3.97, "hole_polaron_binding_meV": 282, "hole_polaron_mass_m_e": 9.1, "mean_longitudinal_polar_phonon_meV": 67}, "structure": {"origin_choice": 2, "cell": {"a": 5.028, "c": 11.203}, "sites": [["Y", "4a", 0, 0.25, 0.125], ["V", "4b", 0, 0.25, 0.625], ["O", "16f", 0.1446, 0.0034, 0.2946]], "relaxed_in": "r²SCAN", "starting_structure": "a calculated one from the Open Quantum Materials Database"}, "ground_state": {"method": "r²SCAN", "program": "dft", "energy_above_hull_meV_per_atom": 24, "magnetic_order": "none"}, "notes_on_the_results": {"notes": ["ε∞ is 4.60 and ε₀ is 15.6, and 1/ε∞ − 1/ε₀, as a mean over directions, is 0.153. The longitudinal polar modes that screen most lie between 37 and 114 meV. One mean stands for them only roughly.", "Electrons, at Γ: the conductivity mass is 4.0, and α uses ⟨√m⟩² = 3.9. Summed over the polar modes, α is 4.44, and with a mean phonon of 67 meV the length √(ħ/2mω) is 3.8 Å. The polaron is bound by 318 meV, and its mass is 15. With the band's anisotropy, the coupling adds to the polaron's mass, to first order, as α = 5.17 would in a round band. By direction and band, the masses run from about 2.5 to 17 or more, so one mass stands for them only roughly. So heavy a carrier, with so short a length, may really be a small polaron, which this model doesn't describe. Another valley at a point near k = (0.54, 0.38, 0), 0.10 eV further from the gap, is left out.", "Holes, at Γ: the conductivity mass is 3.1, and α uses ⟨√m⟩² = 3.1, over 2 bands. Summed over the polar modes, α is 3.97, and with a mean phonon of 67 meV the length √(ħ/2mω) is 4.3 Å. The polaron is bound by 282 meV, and its mass is 9.1. With the band's anisotropy, the coupling adds to the polaron's mass, to first order, as α = 4.53 would in a round band. The bands' mixing, which is left out, would make the polaron heavier. By direction and band, the masses run from about 1.1 to 9.5 or more, so one mass stands for them only roughly. So heavy a carrier, with so short a length, may really be a small polaron, which this model doesn't describe. The band is no ellipsoid, and by a rough estimate its warping could change the polaron's mass by a tenth to a fifth. Another valley at a point near k = (0.01, 0.29, 0.9), 0.12 eV further from the gap, is left out.", "Each band within 0.12 eV of an edge is calculated out to 0.4 Å⁻¹ from it, and interpolated smoothly between the calculated directions. The conductivity mass is from the carriers' mean squared speed in those bands, by Boltzmann's weights. Their kT is set to two fifths of the phonons' energy, so that a parabolic band's current would be carried at that energy.", "For the coupling and the range of masses, a band is taken as a parabola in each direction, which understates α and the polaron's mass where it flattens further out. Where it doesn't reach the phonons' energy, the parabola is fitted where it comes nearest to that, and is rough. In the coupling, a split-off band counts by its Boltzmann factor at 300 K, or is left out if it's over 0.04 eV away and flat in some direction. A polaron's mass is the conductivity mass times the factor that Feynman's whole solution gives for the ellipsoid that best fits its band.", "The remaining notes are on the crystal's structure and ground state.", "The crystal's relaxation began in space group C2/c with 12 atoms in the primitive cell, and ended within 0.03 Å of the higher symmetry of space group I4_1/a.", "The crystal lies 24 meV per atom above another structure of this formula, a measured one (COD 9009764) in space group I4_1/amd."]}, "run_times": {"this_property": ["r²SCAN DFPT Γ-point phonons, permittivity and Born charges with their ground state (12 atoms, 75 k-points, further k-points of its own for the field's response): 14 s on 16 vCPUs (AMD EPYC).", "r²SCAN single point with band energies, 7 runs (12 atoms, 75 k-points): from 5 s (bands at 10 k-points) to 9 s (bands at 56 k-points) on 4 vCPUs (AMD EPYC), summing to 47 s.", "Together these used 6.9 vCPU-minutes."]}}